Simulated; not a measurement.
{"material": "amorphous SiO₂/largely crystalline HfO₂ with an oxide layer of Sc, at 10.9×10¹⁴ cations/cm²", "family": "thinner and thicker dipole layers between amorphous silica and largely crystalline hafnia", "design": {"dopant": "Sc", "codopant": null, "share": 50, "cations": 12}, "added_cations_1e14_per_cm2": {"Sc": 10.88}, "method": "Learned potentials made this structure. NEP89 quenched the two films, and PET-MAD relaxed them, and then, with every mass set to 25 u, melted the middle of the stack at 5000 K, held it at 3200 K for 4.5 ps, cooled it to 1400 K in 9 ps and then to 100 K, and relaxed it. r²SCAN at 500 eV (PAW, Γ point, dipole correction) then relaxed it for up to 12 steps, towards 0.12 eV/Å. Atoms tagged 0 stayed where the potentials put them, and those tagged 2 moved as one body. The undoped stacks' and crystalline oxides' values were calculated beforehand in the DFT code, with the same PAW files. A threshold shift is the vacuum step of a blank, which is the same stack with a layer of HfO₂, less this stack's. The blank's layer has as many cations as this one. What HSE06 adds to the blank is taken from a blank with eight. No cell was tested for whether bonds still join the silica to the hafnia.", "check_against_measurements": "At this dose the method failed its check. With La, Al and Y, mean shifts from the blank were 0.37 V off, where predicting no shift gives 0.29, though the three came out in the measured order. From the stack with no layer, which wasn't the check's zero, they were 0.20 V off. The measured values were interpolated or scaled from other doses, and the other elements and quantities are unchecked at this one. Measured with Sc alone, in other stacks: −0.05 V for a whole film of its oxide, with fixed charge taken out (Adachi et al., ECS Transactions 11(4), 157, 2007).", "limits": "There is no silicon channel, gate metal or fixed charge, and the layer was put at the interface by hand. The potentials have no explicit long-range electrostatics. PET-MAD's energies favour large dipoles more than r²SCAN's do, so it probably exaggerates differences between layers. The slab's free faces can set its gap. The melt's height is fixed by an assumed volume for each oxide, which the added thickness mostly repeats.", "note": "This is one small glass. Its step scatters from glass to glass by 0.6 to 1.2 V, depending on the layer, so only the mean of many is a prediction. A state's shares are as the DFT code divides it among the atoms, and another division would give other shares.", "zero_of_the_shifts": "The blank only adds HfO₂ to HfO₂, which should shift nothing, yet its vacuum step lies 0.41 ± 0.05 V from that of the stack with no layer, for an unknown cause. So the zero of these shifts is unsure by about that much, and those from the blank were mostly more negative than the measured ones. This layer's mean shift is negative from the blank and positive from the stack with no layer, so the calculation doesn't show which way it moves a threshold.", "threshold_shift_of_all_cells_V": {"mean": -0.152, "standard_error": 0.078, "cells": 127, "mean_from_the_stack_with_no_layer": 0.263}, "r2SCAN": {"vacuum_step_hafnia_less_silica_eV": -1.552, "slab_gap_eV": 3.754, "highest_filled_state_shares": {"O": 0.93, "Si": 0.0, "Hf": 0.02, "Sc": 0.04}, "lowest_empty_state_shares": {"O": 0.39, "Si": 0.0, "Hf": 0.61, "Sc": 0.0}, "threshold_shift_V": 0.195, "largest_force_left_eV_per_angstrom": 0.063, "dopants": {"Sc": {"effective_coordination_number": 4.97, "oxygen_bond_angstrom": 2.083, "share_of_its_oxygens_on_Si": 0.43, "share_of_its_oxygens_on_Hf": 0.49}}, "Si_O_Si_bridges": 40, "oxygens_on_one_Si": 16, "O_O_bonds": 0}, "structure_from_the_learned_potentials": {"cell_angstrom": [10.5, 10.5, 30.0], "elements": "O Si O Si O O O Si Si Si Si O O O O O O O Si O O O O O O O O Si Si O O O Si Si Si Si O O O O O Si O Si Si O O Si O O O Si Si Si O O Si O O O O O O O O O O Si Si O O Si O O O O Hf O Hf O Hf O O O O O O O Hf O O O O Hf O Hf Hf Hf Hf Hf O O O O O O O O Hf Hf O O O O O O O O Hf Hf O O Hf O Hf O O Hf O Hf O Hf O O Hf O Hf O Hf Hf O Hf O O O O Sc Sc O Sc O O Sc Sc O O O Sc O Sc Sc Sc O O O O O Sc Sc O Sc O O O", "tags": "111000110111011110001100110111010010110011110001111000000001000001000001122112111111121221121221221122221211112111222112122222222112112122121122111111111111111111111111111111", "positions_angstrom": [[8.263, 6.1, 12.486], [1.226, 8.187, 16.699], [6.725, 2.326, 10.364], [8.991, 2.382, 6.564], [5.299, 9.043, 7.464], [9.316, 6.219, 5.478], [2.198, 2.71, 13.136], [9.487, 10.308, 11.17], [4.609, 7.704, 8.047], [0.806, 5.571, 10.451], [6.231, 2.491, 11.943], [0.562, 5.731, 12.071], [9.418, 9.768, 7.826], [1.129, 8.412, 12.27], [7.24, 5.356, 10.1], [1.415, 7.032, 9.973], [4.1, 5.324, 9.915], [3.86, 3.095, 8.352], [1.38, 1.75, 6.923], [6.755, 5.609, 5.471], [7.933, 7.236, 17.458], [4.836, 7.762, 9.623], [10.026, 8.776, 5.477], [5.055, 3.831, 6.212], [4.602, 2.624, 11.962], [8.718, 0.737, 10.103], [8.08, 2.36, 7.918], [4.48, 6.674, 10.773], [7.774, 5.732, 16.97], [3.475, 0.419, 13.145], [10.437, 7.407, 7.676], [0.076, 0.73, 11.878], [5.292, 5.45, 6.144], [2.692, 6.386, 6.495], [2.502, 0.588, 9.563], [8.342, 5.941, 9.104], [6.78, 3.974, 12.35], [9.788, 5.612, 9.823], [0.071, 2.704, 6.837], [8.96, 0.892, 5.86], [1.765, 4.383, 9.863], [3.278, 1.757, 12.289], [10.016, 7.46, 14.027], [1.984, 8.253, 10.909], [9.948, 10.167, 6.328], [8.339, 5.241, 7.663], [8.464, 3.611, 5.645], [7.56, 1.486, 9.255], [8.82, 9.418, 12.386], [1.972, 9.602, 10.012], [5.012, 10.262, 15.651], [4.161, 2.634, 6.83], [5.199, 0.071, 7.978], [8.218, 5.172, 6.044], [0.951, 0.298, 6.325], [2.693, 2.35, 6.158], [10.4, 7.28, 6.045], [2.547, 5.174, 7.589], [3.906, 0.121, 8.957], [9.931, 8.928, 10.211], [8.208, 7.57, 8.945], [5.4, 6.366, 7.511], [3.919, 6.022, 5.461], [6.625, 0.3, 8.686], [1.715, 1.569, 8.487], [2.608, 1.51, 10.848], [4.995, 1.237, 6.852], [9.597, 8.398, 8.676], [3.162, 4.442, 8.916], [3.12, 7.67, 7.389], [1.366, 6.71, 5.644], [6.996, 5.435, 11.724], [10.335, 9.046, 16.407], [1.835, 9.738, 24.534], [1.836, 6.24, 24.539], [7.984, 6.2, 20.588], [1.081, 4.509, 20.34], [1.833, 2.737, 24.535], [2.934, 4.116, 14.45], [0.405, 6.392, 20.913], [2.871, 0.929, 20.605], [2.18, 8.36, 15.361], [2.396, 3.736, 16.352], [2.791, 6.794, 19.984], [7.854, 9.521, 15.601], [4.24, 4.49, 22.525], [8.147, 9.979, 20.404], [9.49, 4.496, 22.524], [2.986, 7.989, 24.11], [1.03, 5.297, 14.886], [0.278, 9.699, 20.92], [9.493, 7.988, 22.526], [2.965, 0.859, 16.919], [2.982, 0.988, 24.107], [6.761, 0.991, 22.722], [1.311, 8.156, 19.793], [0.4, 9.738, 23.005], [5.651, 6.24, 23.009], [4.701, 10.232, 17.625], [4.4, 7.958, 20.317], [9.486, 0.994, 22.522], [1.515, 4.49, 22.72], [9.526, 9.742, 24.473], [9.524, 2.742, 24.475], [5.29, 6.139, 20.811], [9.528, 6.24, 24.481], [0.235, 2.748, 20.933], [5.579, 9.695, 20.934], [9.837, 0.926, 20.126], [8.28, 4.344, 19.946], [6.765, 4.491, 22.719], [4.655, 3.76, 18.324], [9.856, 8.105, 19.072], [4.698, 8.475, 18.436], [4.236, 0.989, 22.525], [7.087, 6.239, 24.538], [4.277, 9.741, 24.483], [9.598, 0.354, 18.245], [8.751, 7.994, 20.628], [8.232, 0.99, 24.107], [5.774, 2.83, 20.854], [4.277, 6.237, 24.478], [8.236, 7.989, 24.109], [1.52, 7.989, 22.719], [2.982, 4.487, 24.109], [7.084, 2.742, 24.536], [6.767, 7.988, 22.721], [5.647, 2.741, 23.009], [7.086, 9.738, 24.536], [6.551, 0.802, 20.08], [2.912, 3.16, 20.55], [5.648, 9.739, 23.01], [2.841, 9.42, 20.53], [4.355, 1.047, 19.295], [0.397, 2.74, 23.006], [3.336, 5.848, 13.732], [8.234, 4.49, 24.108], [1.511, 0.989, 22.718], [0.692, 4.71, 16.962], [0.399, 6.241, 23.009], [1.473, 1.21, 19.209], [4.566, 4.278, 20.271], [4.242, 7.995, 22.528], [4.274, 2.739, 24.477], [1.065, 0.471, 14.961], [1.014, 6.696, 17.238], [9.515, 9.519, 14.55], [9.663, 7.572, 12.081], [1.795, 9.046, 17.977], [8.939, 2.715, 15.703], [6.673, 1.363, 12.982], [1.917, 4.405, 18.6], [6.789, 0.656, 14.845], [5.755, 3.752, 16.471], [8.169, 2.189, 20.062], [9.144, 5.036, 16.214], [4.61, 3.322, 15.002], [0.78, 0.645, 17.126], [9.054, 1.024, 14.595], [1.789, 6.972, 13.739], [9.652, 5.373, 14.072], [2.943, 2.709, 18.012], [6.619, 5.406, 15.905], [5.661, 6.364, 11.81], [9.978, 4.572, 19.059], [6.598, 0.121, 18.217], [3.328, 7.538, 11.556], [3.014, 10.354, 14.948], [0.273, 1.738, 13.533], [0.07, 2.624, 16.859], [8.489, 9.156, 17.48], [9.718, 3.422, 13.977], [7.033, 2.25, 16.077], [7.397, 4.655, 18.219]]}, "structure_after_r2SCAN": {"cell_angstrom": [10.5, 10.5, 30.0], "elements": "O Si O Si O O O Si Si Si Si O O O O O O O Si O O O O O O O O Si Si O O O Si Si Si Si O O O O O Si O Si Si O O Si O O O Si Si Si O O Si O O O O O O O O O O Si Si O O Si O O O O Hf O Hf O Hf O O O O O O O Hf O O O O Hf O Hf Hf Hf Hf Hf O O O O O O O O Hf Hf O O O O O O O O Hf Hf O O Hf O Hf O O Hf O Hf O Hf O O Hf O Hf O Hf Hf O Hf O O O O Sc Sc O Sc O O Sc Sc O O O Sc O Sc Sc Sc O O O O O Sc Sc O Sc O O O", "tags": "111000110111011110001100110111010010110011110001111000000001000001000001122112111111121221121221221122221211112111222112122222222112112122121122111111111111111111111111111111", "positions_angstrom": [[8.288, 6.077, 12.431], [1.383, 8.07, 16.486], [6.742, 2.386, 10.288], [8.991, 2.382, 6.564], [5.299, 9.043, 7.464], [9.316, 6.219, 5.478], [2.286, 2.583, 13.072], [9.484, 10.294, 11.135], [4.609, 7.704, 8.047], [0.815, 5.556, 10.396], [6.275, 2.496, 11.867], [0.597, 5.704, 12.008], [9.418, 9.768, 7.826], [1.115, 8.412, 12.187], [7.23, 5.349, 10.079], [1.422, 7.014, 9.919], [4.086, 5.326, 9.926], [3.86, 3.095, 8.352], [1.38, 1.75, 6.923], [6.755, 5.609, 5.471], [8.025, 7.13, 17.406], [4.849, 7.758, 9.62], [10.026, 8.776, 5.477], [5.055, 3.831, 6.212], [4.644, 2.603, 11.876], [8.706, 0.73, 10.09], [8.08, 2.36, 7.918], [4.483, 6.677, 10.773], [7.931, 5.648, 16.827], [3.62, 0.3, 12.925], [10.437, 7.407, 7.676], [0.12, 0.682, 11.798], [5.292, 5.45, 6.144], [2.692, 6.386, 6.495], [2.49, 0.57, 9.524], [8.342, 5.941, 9.104], [6.788, 3.973, 12.326], [9.786, 5.617, 9.813], [0.071, 2.704, 6.837], [8.96, 0.892, 5.86], [1.756, 4.353, 9.833], [3.358, 1.683, 12.181], [10.098, 7.393, 13.9], [1.973, 8.256, 10.837], [9.948, 10.167, 6.328], [8.339, 5.241, 7.663], [8.464, 3.611, 5.645], [7.564, 1.488, 9.233], [8.831, 9.388, 12.336], [1.946, 9.584, 9.922], [5.166, 10.122, 15.369], [4.161, 2.634, 6.83], [5.199, 0.071, 7.978], [8.218, 5.172, 6.044], [0.951, 0.298, 6.325], [2.693, 2.35, 6.158], [10.4, 7.28, 6.045], [2.547, 5.174, 7.589], [3.906, 0.121, 8.957], [9.945, 8.922, 10.186], [8.208, 7.57, 8.945], [5.4, 6.366, 7.511], [3.919, 6.022, 5.461], [6.625, 0.3, 8.686], [1.715, 1.569, 8.487], [2.607, 1.509, 10.785], [4.995, 1.237, 6.852], [9.597, 8.398, 8.676], [3.162, 4.442, 8.916], [3.12, 7.67, 7.389], [1.366, 6.71, 5.644], [6.997, 5.432, 11.701], [10.489, 8.908, 16.215], [2.003, 9.59, 24.172], [2.004, 6.092, 24.176], [8.163, 5.998, 20.331], [1.291, 4.371, 20.02], [2.002, 2.59, 24.172], [3.089, 4.053, 14.231], [0.58, 6.237, 20.576], [3.032, 0.756, 20.275], [2.317, 8.226, 15.142], [2.545, 3.593, 16.089], [2.968, 6.613, 19.682], [8.032, 9.404, 15.386], [4.408, 4.342, 22.163], [8.312, 9.828, 20.05], [9.658, 4.348, 22.161], [3.154, 7.841, 23.748], [1.161, 5.241, 14.71], [0.501, 9.607, 20.576], [9.662, 7.84, 22.163], [3.115, 0.722, 16.595], [3.151, 0.84, 23.745], [6.929, 0.843, 22.359], [1.489, 7.991, 19.478], [0.568, 9.59, 22.643], [5.819, 6.092, 22.647], [4.844, 10.063, 17.318], [4.572, 7.791, 19.962], [9.655, 0.847, 22.16], [1.683, 4.342, 22.358], [9.695, 9.594, 24.111], [9.693, 2.594, 24.112], [5.48, 5.996, 20.464], [9.696, 6.092, 24.118], [0.387, 2.617, 20.585], [5.754, 9.531, 20.576], [10.018, 0.785, 19.8], [8.514, 4.153, 19.709], [6.933, 4.343, 22.357], [4.82, 3.595, 18.004], [10.042, 7.998, 18.806], [4.851, 8.288, 18.084], [4.405, 0.842, 22.162], [7.256, 6.092, 24.175], [4.446, 9.593, 24.12], [9.73, 0.27, 17.923], [8.858, 7.81, 20.278], [8.4, 0.842, 23.744], [5.943, 2.692, 20.506], [4.446, 6.089, 24.116], [8.405, 7.841, 23.746], [1.688, 7.841, 22.356], [3.151, 4.34, 23.746], [7.252, 2.594, 24.173], [6.936, 7.84, 22.358], [5.815, 2.593, 22.646], [7.254, 9.59, 24.173], [6.717, 0.654, 19.733], [3.096, 2.979, 20.234], [5.816, 9.591, 22.647], [3.034, 9.253, 20.209], [4.517, 0.893, 18.962], [0.566, 2.592, 22.643], [3.432, 5.77, 13.444], [8.403, 4.342, 23.746], [1.68, 0.841, 22.356], [0.875, 4.609, 16.728], [0.568, 6.093, 22.647], [1.643, 1.086, 18.879], [4.734, 4.139, 19.926], [4.41, 7.847, 22.165], [4.442, 2.591, 24.115], [1.162, 0.294, 14.722], [1.211, 6.604, 17.11], [9.739, 9.467, 14.376], [9.663, 7.538, 11.987], [1.993, 8.96, 17.719], [9.024, 2.658, 15.571], [6.779, 1.327, 12.82], [2.159, 4.292, 18.316], [6.96, 0.526, 14.641], [5.916, 3.688, 16.219], [8.33, 2.022, 19.739], [9.318, 4.999, 16.078], [4.789, 3.311, 14.728], [0.92, 0.533, 16.831], [9.185, 0.975, 14.489], [1.875, 6.883, 13.531], [9.712, 5.335, 13.95], [3.11, 2.545, 17.71], [6.828, 5.35, 15.7], [5.681, 6.385, 11.795], [10.183, 4.43, 18.76], [6.754, -0.061, 17.883], [3.312, 7.556, 11.513], [3.15, 10.204, 14.702], [0.347, 1.719, 13.427], [0.239, 2.528, 16.591], [8.607, 9.075, 17.254], [9.779, 3.389, 13.828], [7.126, 2.136, 15.878], [7.573, 4.495, 18.006]]}, "run_times": ["melt and quench of 2 cells with the learned potential PET-MAD, 64 runs (174 atoms): 2,165 to 7,647 s each on 4 vCPUs (AMD EPYC, Intel Xeon).", "r²SCAN relaxation, 128 runs (174 atoms): 92 to 1,336 s each on 16 vCPUs (AMD EPYC, Intel Xeon).", "HSE06 single point, 4 runs (174 atoms): 486 to 856 s each on 16 vCPUs (AMD EPYC, Intel Xeon)."]}